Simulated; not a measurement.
{"formula": "BaMg5Zn2", "space_group": "Immm", "property": "Bader charges", "method": {"name": "r²SCAN, with Bader's analysis of the density", "program": "our DFT code", "known_error": "In our tests on over 100 crystals, our DFT code's and VASP's mean charges of an element differed by 0.01 e in the median, and by about 0.3 e at most, in perchlorates, where our DFT code's match a calculation with all the electrons."}, "notes": ["A Bader charge is not an oxidation state: in a salt it's usually smaller, and in an alloy it also counts how the atoms share the space.", "Our own script averages the atoms' charges, and gives any maximum of the density on a bond between two like atoms of a non-metal or metalloid to those atoms.", "Electrons between the atoms, as in an electride, count as an atom's unless the density has a maximum there."], "structure": {"cell": {"a": 4.411, "b": 8.258, "c": 10.97}, "sites": [["Ba", "2a", 0, 0, 0], ["Mg", "2d", 0.5, 0, 0.5], ["Mg", "8l", 0, 0.185, 0.3411], ["Zn", "4j", 0.5, 0, 0.2498]], "relaxed_in": "r²SCAN", "starting_structure": "a calculated one from the Open Quantum Materials Database"}, "values": {"mean_charges_e": {"Ba": 1.14, "Mg": 0.99, "Zn": -3.05}, "mean_basin_volumes_Å3": {"Ba": 30.9, "Mg": 14.1, "Zn": 49.3}}, "ground_state": {"method": "r²SCAN", "program": "our DFT code", "energy_above_hull_meV_per_atom": 5, "magnetic_order": "none"}, "run_times": {"this_property": ["Our DFT code, r²SCAN single point with Bader charges (8 atoms, 540 k-points): 27 s on 4 vCPUs (AMD EPYC)."]}}